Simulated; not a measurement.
{"formula": "BaCuMg2Se4", "space_group": "Cmcm", "property": "electric field gradients and quadrupole couplings", "method": {"name": "r²SCAN", "program": "dft", "known_error": "In our tests on 74 crystals, 83 quadrupole couplings of various elements lay typically 10% from the measured ones, and within 25% four times in five, though small ones can be far off."}, "notes": ["The gradients are for atoms at rest. Vzz is the tensor's principal value of largest size. A coupling is the size of eQVzz/h, for the isotope's tabulated quadrupole moment Q (Stone, IAEA, INDC(NDS)-0833, 2021). A site's number counts its element's sites in the structure's order."], "caution": "Some of these results are doubtful; see the notes after them.", "structure": {"cell": {"a": 4.005, "b": 13.734, "c": 13.76}, "sites": [["Ba", "4c", 0, 0.1187, 0.25], ["Cu", "4c", 0, 0.8415, 0.25], ["Mg", "8f", 0, 0.3755, 0.0544], ["Se", "4a", 0, 0, 0], ["Se", "4c", 0, 0.4351, 0.25], ["Se", "8f", 0, 0.2576, 0.6073]], "relaxed_in": "r²SCAN", "starting_structure": "a calculated one from the Alexandria database"}, "values": {"sites": {"Ba": {"Vzz_1e21_V_per_m2": -2.03, "asymmetry": 0.17, "isotope": "137Ba", "quadrupole_coupling_size_MHz": 11.6, "highest_NQR_line_MHz": 5.83}, "Cu": {"Vzz_1e21_V_per_m2": 2.71, "asymmetry": 0.92, "Vzz_axis": "along b", "isotope": "63Cu", "quadrupole_coupling_size_MHz": 14.4, "highest_NQR_line_MHz": 8.16}, "Mg": {"Vzz_1e21_V_per_m2": 0.52, "asymmetry": 0.2, "isotope": "25Mg", "quadrupole_coupling_size_MHz": 2.5, "highest_NQR_line_MHz": 0.744}, "Se1": {"Vzz_1e21_V_per_m2": 4.89, "asymmetry": 0.76}, "Se2": {"Vzz_1e21_V_per_m2": 12.1, "asymmetry": 0.15}, "Se3": {"Vzz_1e21_V_per_m2": 10.8, "asymmetry": 0.5}}}, "ground_state": {"method": "r²SCAN", "program": "dft", "energy_above_hull_meV_per_atom": 100, "magnetic_order": "none"}, "notes_on_the_results": {"notes": ["By Löwdin's projections, Cu's d orbitals hold 9.68 electrons, and dxy + dx²−y² − (dxz + dyz)/2 − dz² is +0.06, with z along the axis of Vzz. These counts move charge from anions to cations, so they compare only between sites with like neighbours, and to about 0.03 electron. A positive imbalance makes Vzz more positive, but uneven p orbitals, which aren't counted, often outweigh it.", "At Ba, Mg, Se1, Se2 and Se3, a coarser mesh of k-points may change the gradient by up to a quarter, or by 0.04 × 10²¹ V/m² where it is small.", "Where the asymmetry is near 1, Vzz's sign and axis say little."]}, "run_times": {"this_property": ["r²SCAN single point with electric field gradients, 2 runs (16 atoms): 20 s (240 k-points) and 32 s (576 k-points) on 16 vCPUs (AMD EPYC).", "r²SCAN single point (16 atoms, 240 k-points): 23 s on 16 vCPUs (AMD EPYC).", "Together these used 20 vCPU-minutes."]}}